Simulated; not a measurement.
{"formula": "Ce3Si6N11", "space_group": "P4bm", "property": "lattice thermal conductivity", "of": {"temperature_K": 300}, "method": {"name": "the phonons' Boltzmann equation with three-phonon, four-phonon and isotope scattering but none by spins, and wave-like tunnelling between branches, on forces from r²SCAN", "program": "The DFT code, phono3py 4.13 and FourPhonon 1.3, with our own scripts for the force constants", "known_error": "Our test against measurement left out runs that failed such a check."}, "notes": ["The crystal is taken as perfectly ordered, and any mixing of its elements on one kind of site, as in a solid solution, would usually lower the conductivity, and greatly if their masses differ widely.", "The forces are those of the ferromagnetic state that was calculated, at 0 K. Heat that the spins carry is left out, and so is their scattering of phonons. That scattering would lower the lattice's part, above all where the spins are disordered. In our test at 300 K, MnF₂, MnO and MnTe, and NiO and Fe₂O₃ with a U, came out at 0.7 to 1.4 times their measured conductivities, but Cr₂O₃ at 3.4 times.", "An element's sites are numbered in the order in which the structure lists them.", "Wavevectors q are in the reciprocal axes of the conventional cell.", "The remaining notes are on the crystal's structure and ground state.", "r²SCAN leaves the 4f electron of trivalent Ce at the Fermi level, which can make an insulator a metal. A partly filled 4f shell has several states in r²SCAN, and a calculation can end in one that is up to 0.1 eV per atom above the lowest.", "Beside the open 4f shell of trivalent Ce, Eu or Yb, the gap in r²SCAN usually opens at the 4f levels, and was 4 to 8 times too narrow in our tests on five oxides.", "r²SCAN can choose the wrong magnetic order, or give one to a crystal that really has none."], "caution": "Some of these results are doubtful; see the notes after them.", "values": {"conductivity_W_per_m_K": null}, "structure": {"cell": {"a": 10.133, "c": 4.853}, "sites": [["Ce", "2a", 0, 0, 0], ["Ce", "4c", 0.1805, 0.6805, 0.0052], ["Si", "4c", 0.3827, 0.8827, 0.0469], ["Si", "8d", 0.0787, 0.2093, 0.5357], ["N", "2b", 0.5, 0, 0.0719], ["N", "4c", 0.3465, 0.8465, 0.7], ["N", "8d", 0.0749, 0.2312, 0.1832], ["N", "8d", 0.0797, 0.8215, 0.6457]], "relaxed_in": "r²SCAN", "starting_structure": "a calculated one from the Materials Project"}, "ground_state": {"method": "r²SCAN", "program": "dft", "energy_above_hull_meV_per_atom": 0, "magnetic_order": "ferromagnetic", "kind_of_order_is_decided_in_this_method": false}, "notes_on_the_results": {"notes": ["The conductivity isn't settled, since the mesh of phonons is too coarse for it.", "The solution itself came to 6.73 W/(m K), as a mean over directions. That and the figures below may be far off, and count as no values. The force constants were fitted to the forces in 36 randomly displaced supercells, with Born charges found by perturbation theory with PBEsol+U, on the crystal as relaxed in that, with a U of 4 eV on Ce.", "By direction, the solution came to 5.45 W/(m K) in the plane of a and b, and 9.30 along c.", "The heat capacity is 2.10 MJ/(m³ K). In displacements as large as classical thermal motion's, the cubic forces are 12% of the harmonic ones. The strongest bonds set that figure, which says little of a loosely held atom. Over all the modes, most of which carry little heat, the phonons' widths are on average 0.9% of their frequencies. Four-phonon collisions make 4% of the scattering of those that carry the heat.", "Half of the heat is carried by phonons below 57 cm⁻¹, and nine tenths below 341, in a spectrum that reaches 1155 and whose widest gap runs from 1032 to 1130. Half is carried by free paths of over 76 nm, in modes that hold 0.42% of the heat capacity. Half is carried by phonons that are faster than 3.5 km/s, and half by those that live longer than 23 ps. These medians follow whichever modes still carry the heat, so more scattering can raise them.", "By frequency, in steps of 50 cm⁻¹ from zero, the shares of the heat are 22, 54, 4, 2, 3, 3, 3, 3 and 2%, with 4% above 450. By branch, counted from the lowest at each wavevector, the first 6 carry 26, 27, 15, 1, 0 and 6%, and the other 114 together 25%.", "These are the 8 modes with the largest shares of the heat on this mesh of 81 wavevectors, each with its number of equivalent wavevectors, its frequency, speed and lifetime, and their joint share: branch 3 at q = (0, 0, 1/9), ×2, 57 cm⁻¹, 6.6 km/s, 81 ps, 14.4%; branch 2 at q = (1/3, 0, 0), ×4, 55 cm⁻¹, 4.4 km/s, 32 ps, 9.2%; branch 1 at q = (0, 0, 1/9), ×2, 32 cm⁻¹, 4.0 km/s, 110 ps, 7.3%; branch 2 at q = (0, 0, 1/9), ×2, 32 cm⁻¹, 4.0 km/s, 110 ps, 7.3%; branch 1 at q = (1/3, 0, 0), ×4, 45 cm⁻¹, 3.5 km/s, 41 ps, 7.2%; branch 1 at q = (1/3, 0, 1/9), ×8, 55 cm⁻¹, 3.2 km/s, 26 ps, 5.9%; branch 2 at q = (1/3, 0, 1/9), ×8, 61 cm⁻¹, 3.6 km/s, 19 ps, 5.5%; branch 6 at q = (1/3, 0, 1/9), ×8, 87 cm⁻¹, 3.0 km/s, 12 ps, 2.5%. The modes nearest Γ also stand for the longer waves that the mesh misses, so their shares, and those of the lowest frequencies, depend on the mesh.", "It would be 3% higher without four-phonon scattering, 1% higher with one isotope of each element, and the same by relaxation times. Tunnelling between modes gives 9% of it, or 0.58 W/(m K), which is left out of the shares of the heat above. Our own correction for the longest sound waves, which phono3py's mesh samples poorly, gives 18% of the conductivity. In grains of 100 nm, whose walls scatter every phonon, it is 3.74 W/(m K), or 56% as much. That includes 0.58 W/(m K) of tunnelling, which was calculated again with the walls' scattering added to the modes' widths. Of the heat in those grains, tunnelling aside, half is carried below 86 cm⁻¹ and nine tenths below 428, and the lowest three branches carry 43%. With tunnelling, the conductivity within such a grain is 3.60 W/(m K) along a, 3.60 along b and 4.03 along c. Tunnelling isn't calculated again for the mean values without four-phonon scattering and with one isotope of each element, but is held at 0.58 W/(m K).", "By the fitted force constants, the lowest optical mode at Γ is 74 cm⁻¹, moving the atoms mostly along c, with 91% of its kinetic energy on Ce (91% on Ce2); and the lowest mode of the waves that double the cell, at X, is 61 cm⁻¹, moving the atoms mostly along c, with 77% of its kinetic energy on Ce (67% on Ce2 and 10% on Ce1), 12% on Si and 11% on N. A mode can be low because its atoms are heavy, so these shares needn't show which atom is held most loosely.", "Its stability wasn't tested further by a spectrum from frozen waves.", "The remaining notes are on the crystal's structure and ground state.", "A distortion to a lower symmetry shifts atoms by up to 0.01 Å, which is averaged out in the structure that is given."]}, "run_times": {"this_property": ["Drawing of randomly displaced supercells: 3 s on 4 vCPUs (AMD EPYC).", "r²SCAN single point, 40 runs (spin-polarised): from 2.2 min (160 atoms, 4 k-points) to 17 min (200 atoms, 2×2×2 k-mesh) on 16 vCPUs, summing to 3.4 h.", "PBEsol+U single point, with its SCF unconverged (40 atoms, 24 k-points, spin-polarised): 4.3 min on 4 vCPUs (AMD EPYC).", "PBEsol+U single point (40 atoms, 24 k-points, spin-polarised): 3.5 min on 16 vCPUs (AMD EPYC).", "PBEsol+U single point (40 atoms, 24 k-points, spin-polarised): 99 s on 4 vCPUs (AMD EPYC).", "PBEsol+U search for the lowest filling of the orbitals (40 atoms, 4 k-points, spin-polarised, light settings): 3.1 min on 4 vCPUs (AMD EPYC).", "PBEsol+U relaxation, 2 runs (40 atoms, spin-polarised): 4.0 min (72 k-points, 2 steps) and 5.3 min (24 k-points, 10 steps) on 16 vCPUs (AMD EPYC).", "PBEsol+U single point with band energies, 2 runs (40 atoms, 72 k-points, spin-polarised): 2.5 min (bands at 29 k-points) and 2.9 min (bands at 59 k-points) on 16 vCPUs (AMD EPYC).", "PBEsol+U DFPT permittivity and Born charges with their ground state (40 atoms, 32 k-points, 32-point k-mesh for the field's response in a reduced basis, spin-polarised): 11 min on 16 vCPUs (AMD EPYC).", "phono3py and FourPhonon, phonon Boltzmann transport with three-phonon scattering and randomly sampled four-phonon processes, after a fit of force constants to given forces (40 atoms, 81 three-phonon q-points): 7.7 min on 16 vCPUs (AMD EPYC).", "Together these used 65 vCPU-hours."]}}